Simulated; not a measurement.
{"film": "hydrogenated amorphous silicon, with 10% H", "guest": "Pb", "charge": "0", "method": "Plane-wave PAW DFT in our DFT code, at Γ, in fixed periodic cells with one added atom of the guest. Many starts were proposed by a learned potential, and r²SCAN found every structure here, with a cutoff of 330 eV, coarse grids and a held total spin. Energies are single points at those structures, with a free spin and the program's search for lower electronic states, in r²SCAN, r²SCAN+rVV10 and PBEsol at 570 eV, and in HSE06 and DD-PBE0 at 510 eV. (The cutoffs are smooth, and the program's warnings quote their upper ends, 10% higher.) Another method may prefer another site, spin or path than r²SCAN's. DD-PBE0 is PBE0 with 1/ε∞ of exact exchange, here 0.09. A full shell with a wide gap was tested for a magnetic state only in r²SCAN. There is no spin–orbit coupling, and no thermal or zero-point term. A cell's highest filled and lowest empty Kohn–Sham levels are given where they lie at the guest, shifted for its images, which can put them outside the gap.", "cells": "The film is modelled by 6 periodic cells, with no surface, which were chosen from 20 for a low energy, a wide gap and few dangling bonds. First learned NEP potentials quenched them from the melt at a median rate of about 20 K/ps and a chosen density, with springs against gas molecules, and the learned PET-MAD-S 1.6 annealed those. r²SCAN, in an earlier build of our DFT code, then aged each by keeping whichever of over 100 local disturbances lowered it, and r²SCAN+rVV10 relaxed it to zero stress. This record uses 3 of them.", "check_against_measurements": "This has only loose comparisons, with trap-limited diffusion in amorphous silicon without hydrogen. r²SCAN's barriers of Cu⁺, Ag⁺ and Li⁺ are 9%, 27% and 41% under those, and neutral Au's is 29% over. In the method's main check, which it missed, singly charged ions' barriers in SiO₂ and As₂Se₃ were about a quarter too low.", "known_errors": "Cells' barriers scatter by a median 21% of their mean. A missed chain leaves a barrier too high, and a missed site too low. Searched twice as hard from another seed, 11 barriers under 2.8 eV moved by a mean of 7% (37% at worst). Higher ones are usually too high: 11 moved by a mean of 12% (39% at worst), mostly downwards. The RPA, at r²SCAN's structures, differed from 113 full shells' barriers by a mean of 4%, and VASP's r²SCAN from 14 barriers by 1%. In cells four times as large, 9 barriers at charge +1 moved by a mean of 1.4%, and 3 other saddles weren't found again. Real films have rarer and deeper traps, and other defects, than a few small cells do.", "film_alone": {"atoms_in_a_cell": {"H": 12, "Si": 108}, "density_g_per_cm3": 2.16, "r²SCAN_permittivity_at_Γ_as_a_median_of_three_cells": {"static": 11.52, "optical": 11.04}, "gap_at_Γ_eV": {"r²SCAN": 1.27, "r²SCAN+rVV10": 1.26, "PBEsol": 1.04, "HSE06": 1.65, "DD-PBE0": 1.51}}, "definitions": "A cell's barrier is the highest top on the lowest chain of hops found that takes the guest from its lowest site to a site at least 10 Å away, and counts from the lowest site. The search, in r²SCAN, pulled the guest from the low sites in many directions, ran elastic bands between some of them, converged the saddles that mattered, and relaxed to both sides of each. The other methods were run only at the first site and r²SCAN's one or two highest tops, so they can miss their own highest. It's that atom's own barrier, with no field and no other defect. The charge is the whole cell's, and the barrier has no correction for its images. The film's strain energy is that of its atoms as they stand, with the guest taken away, over the untouched film. Its lasting change compares the last site with the first, each emptied and relaxed. Two of the film's atoms count as bonded up to 0.33 Å over their covalent radii's sum, unless both are Si, Ge, B or P and they share two or more N, O or C neighbours. A bond is listed as broken or made only if their distance also changes by over 0.5 Å, and a metal's contacts with metals, Si or Ge aren't listed.", "this_charge's_mean_energy_over_the_stablest_at_mid-gap_eV": {"r²SCAN": 0.0, "HSE06": 0.0}, "methods_spread_percent_of_r²SCAN's": 20, "methods_agree_on_the_cells'_order": true, "rates": {"about": "log₁₀ of the rate a second of such a move, from each method's mean barrier, with an assumed prefactor of 10¹³ a second, no field, and the film and the charge unchanged. An error of 0.2 eV is 1.5 powers of ten at 400 °C.", "100 °C": {"r²SCAN": -31.2, "r²SCAN+rVV10": -31.2, "PBEsol": -22.5, "HSE06": -30.8, "DD-PBE0": -27.9, "r²SCAN's_slowest_and_fastest_cells": [-38.7, -22.1]}, "400 °C": {"r²SCAN": -11.5, "r²SCAN+rVV10": -11.5, "PBEsol": -6.7, "HSE06": -11.3, "DD-PBE0": -9.7, "r²SCAN's_slowest_and_fastest_cells": [-15.7, -6.5]}}, "by_cell": {"cell 1": {"search": "6 paths that a learned potential proposed, 317 pulls (120 of them drawing together atoms of the film that had lost a bond) and 26 bands met 206 sites and 0 converged saddles, in 30,425 force calls, of which the last 7,598 gained little or nothing.", "r²SCAN": {"lowest_site": {"film's_bonds_changed": {"broken": {"Si–Si": 2}, "made": {"Si–Si": 1}}, "neighbours_Å": "Si 2.74, Si 2.77", "cell's_moment_μB": 0, "film's_strain_energy_eV": 1.31, "atoms_within_3.6_Å_of_the_guest_xyz": "Si 1.30 2.22 -0.95; Si 2.45 -0.98 0.86; H -0.52 -0.54 -2.81; H -2.90 -0.66 0.86; H -2.74 -0.13 -1.46; H -1.01 -2.68 1.25; Si 0.40 1.52 2.80; H 0.99 -3.14 -0.97; Si 2.24 2.41 1.21; Si -1.14 -0.31 3.36"}, "highest_top": {"distance_from_the_lowest_site_Å": 8.6, "film's_bonds_changed_since_then": {"broken": {"Si–Si": 5}, "made": {"Si–Si": 5}}, "neighbours_Å": "Si 2.63, Si 2.78, Si 2.94, Si 3.01, Si 3.12, Si 3.15", "cell's_moment_μB": 0, "film's_strain_energy_eV": 2.86, "atoms_within_3.6_Å_of_the_guest_xyz": "Si 0.84 -2.34 -0.86; Si -1.85 2.02 -0.46; Si -2.46 0.71 1.45; Si 1.49 1.92 1.78; Si 0.13 3.12 0.17; Si 1.87 -2.23 1.21; Si -1.47 -2.75 -0.68; Si 2.88 0.02 1.47; Si -2.07 0.67 -2.45"}, "hops": [{"top_eV": 0.88, "top_is": "the highest point of a pull or a band, as no saddle converged", "neighbours_at_the_top_Å": "Si 2.66, Si 2.77", "next_site_eV": 0.52, "neighbours_there_Å": "H 2.34, H 2.35, H 2.37, Si 2.78", "guest_moves_Å": 1.4, "film's_largest_move_Å": 2.2, "lesser_sites_passed": 1}, {"top_eV": 2.42, "top_is": "the highest point of a pull or a band, as no saddle converged", "neighbours_at_the_top_Å": "Si 2.75, Si 2.97, Si 3.01, Si 3.08", "next_site_eV": 2.25, "neighbours_there_Å": "Si 2.79, Si 2.98, Si 3.01, Si 3.02, Si 3.09, Si 3.10, Si 3.11", "guest_moves_Å": 4.9, "film's_largest_move_Å": 0.5}, {"top_eV": 2.45, "top_is": "the highest point of a pull or a band, as no saddle converged", "neighbours_at_the_top_Å": "Si 2.80, Si 2.81, Si 2.94, Si 2.98, Si 3.15, Si 3.16", "next_site_eV": 1.88, "neighbours_there_Å": "Si 2.66, Si 2.80, Si 3.04, Si 3.10", "guest_moves_Å": 0.7, "film's_largest_move_Å": 1.2}, {"top_eV": 2.7, "top_is": "the highest point of a pull or a band, as no saddle converged", "neighbours_at_the_top_Å": "Si 2.70, Si 2.86, Si 3.08", "next_site_eV": 2.25, "neighbours_there_Å": "Si 2.69, Si 2.86, Si 3.10", "guest_moves_Å": 0.3, "film's_largest_move_Å": 1.5, "lesser_sites_passed": 1}, {"top_eV": 3.39, "top_is": "the highest point of a pull or a band, as no saddle converged", "neighbours_at_the_top_Å": "Si 2.63, Si 2.78, Si 2.94, Si 3.01, Si 3.12, Si 3.15", "next_site_eV": 2.78, "neighbours_there_Å": "Si 2.60, Si 2.82, Si 2.83, Si 2.92, Si 3.06, Si 3.12, Si 3.17", "guest_moves_Å": 3.6, "film's_largest_move_Å": 0.8}, {"top_eV": 3.06, "top_is": "the highest point of a pull or a band, as no saddle converged", "neighbours_at_the_top_Å": "Si 2.74, Si 2.90, Si 2.98, Si 3.06, Si 3.06, Si 3.07", "next_site_eV": 2.36, "neighbours_there_Å": "Si 2.83, Si 2.92, Si 3.02, Si 3.11, Si 3.12, Si 3.14", "guest_moves_Å": 1.2, "film's_largest_move_Å": 1.5}], "film's_bonds_changed_at_the_end": {"broken": {"Si–Si": 4}, "made": {"Si–Si": 4}}, "lasting_change_in_the_film_eV": -0.36}}, "cell 2": {"search": "4 paths that a learned potential proposed, 215 pulls and 22 bands met 106 sites and 2 converged saddles, in 17,689 force calls, of which the last 3,161 gained little or nothing.", "r²SCAN": {"lowest_site": {"film's_bonds_changed": {"broken": {"Si–Si": 1}}, "neighbours_Å": "Si 2.68, Si 2.81, Si 2.99, Si 3.11", "cell's_moment_μB": 0, "film's_strain_energy_eV": 1.12, "atoms_within_3.6_Å_of_the_guest_xyz": "Si 0.46 2.52 0.78; Si 2.79 -0.03 0.34; Si -2.20 -0.46 1.97; Si 0.21 0.99 -2.94; Si 1.08 2.64 -1.45; Si 2.37 -2.27 0.05; Si 0.71 -2.90 -1.50; Si -0.13 -1.00 3.19"}, "highest_top": {"distance_from_the_lowest_site_Å": 5.2, "film's_bonds_changed_since_then": {"broken": {"Si–Si": 2}, "made": {"Si–Si": 2}}, "neighbours_Å": "H 2.26, Si 2.78, Si 2.86, Si 2.90, Si 2.98", "cell's_moment_μB": 0, "film's_strain_energy_eV": 3.62, "atoms_within_3.6_Å_of_the_guest_xyz": "H -1.32 -0.33 1.81; H 1.93 -0.94 1.35; Si -2.01 -1.45 0.96; Si 2.26 1.57 -0.34; Si -2.66 -0.01 -1.05; Si 2.26 -0.77 -1.65; Si 0.78 -2.51 -1.39; H -0.43 0.66 3.19; Si -1.52 -0.44 -3.11; Si 0.78 0.15 -3.40; Si 2.00 2.22 1.97; Si 0.80 3.37 -0.93"}, "hops": [{"top_eV": 1.57, "top_is": "the highest point of a pull or a band, as no saddle converged", "neighbours_at_the_top_Å": "Si 2.78, Si 2.83, Si 2.98, Si 3.00", "next_site_eV": 0.41, "neighbours_there_Å": "Si 2.72, Si 2.78, Si 2.95, Si 3.00", "guest_moves_Å": 2.2, "film's_largest_move_Å": 2.0, "lesser_sites_passed": 1}, {"top_eV": 2.46, "top_is": "the highest point of a pull or a band, as no saddle converged", "neighbours_at_the_top_Å": "Si 2.58, Si 2.65, Si 2.81, Si 3.12", "next_site_eV": 1.84, "neighbours_there_Å": "Si 2.67, Si 2.90, Si 2.94, Si 2.95, Si 2.95, Si 3.04", "guest_moves_Å": 3.2, "film's_largest_move_Å": 1.3}, {"top_eV": 2.17, "top_is": "the highest point of a pull or a band, as no saddle converged", "neighbours_at_the_top_Å": "Si 2.63, Si 2.89, Si 2.91, Si 3.03, Si 3.03, Si 3.10", "next_site_eV": 1.2, "neighbours_there_Å": "Si 2.68, Si 2.71", "guest_moves_Å": 2.5, "film's_largest_move_Å": 1.5}, {"top_eV": 2.35, "top_is": "the highest point of a pull or a band, as no saddle converged", "neighbours_at_the_top_Å": "Si 2.75, Si 3.11", "next_site_eV": 0.95, "neighbours_there_Å": "Si 2.66, Si 2.84, Si 2.90, Si 3.09", "guest_moves_Å": 1.6, "film's_largest_move_Å": 1.2}, {"top_eV": 2.6, "neighbours_at_the_top_Å": "H 2.26, Si 2.78, Si 2.86, Si 2.90, Si 2.98", "next_site_eV": 0.7, "neighbours_there_Å": "Si 2.84, Si 2.89, Si 2.97, Si 3.08, Si 3.15, Si 3.17", "guest_moves_Å": 6.0, "film's_largest_move_Å": 1.6, "lesser_sites_passed": 3}, {"top_eV": 2.58, "top_is": "the highest point of a pull or a band, as no saddle converged", "neighbours_at_the_top_Å": "Si 2.80, Si 2.93, Si 2.98, Si 3.12", "next_site_eV": 1.39, "neighbours_there_Å": "H 2.17, Si 2.84, Si 2.92, Si 2.97, Si 3.01", "guest_moves_Å": 4.5, "film's_largest_move_Å": 1.4, "lesser_sites_passed": 2}], "film's_bonds_changed_at_the_end": {"broken": {"Si–Si": 2}, "made": {"Si–Si": 3}}, "lasting_change_in_the_film_eV": 0.22}}, "cell 3": {"search": "5 paths that a learned potential proposed, 236 pulls (91 of them drawing together atoms of the film that had lost a bond) and 8 bands met 160 sites and 0 converged saddles, in 21,444 force calls, of which the last 8,097 gained little or nothing.", "r²SCAN": {"lowest_site": {"film's_bonds_changed": {"broken": {"Si–Si": 2}, "made": {"Si–Si": 1}}, "neighbours_Å": "Si 2.77, Si 2.85", "cell's_moment_μB": 0, "film's_strain_energy_eV": 0.78, "atoms_within_3.6_Å_of_the_guest_xyz": "H -1.37 0.12 2.19; Si -0.89 2.32 -1.23; Si 2.69 0.48 -0.83; H 0.05 -2.91 0.97; H 0.34 -1.94 -2.39; H -3.17 0.15 0.56; Si -1.55 0.69 -2.84; H -2.30 -1.59 1.84; H -1.53 -2.65 -1.44; H 0.30 2.74 -2.06; Si 0.02 -0.95 -3.46"}, "highest_top": {"distance_from_the_lowest_site_Å": 8.0, "film's_bonds_changed_since_then": {"broken": {"Si–H": 1, "Si–Si": 11}, "made": {"Si–H": 1, "Si–Si": 10}}, "neighbours_Å": "Si 2.64, Si 2.79, Si 3.01, Si 3.02, Si 3.07", "cell's_moment_μB": 0.0, "guest's_Hirshfeld_moment_μB": 0.12, "film's_strain_energy_eV": 2.74, "atoms_within_3.6_Å_of_the_guest_xyz": "Si -2.02 -0.80 -1.50; Si 1.61 1.70 -1.52; Si -1.49 -2.62 -0.13; Si 2.51 1.53 0.66; Si -0.48 -2.21 2.07; Si -0.14 -0.17 3.32; Si 1.09 1.76 2.66; Si -0.26 3.04 -1.67; Si -3.30 0.97 -0.73"}, "hops": [{"top_eV": 3.78, "top_is": "the highest point of a pull or a band, as no saddle converged", "neighbours_at_the_top_Å": "Si 2.42, Si 2.72, Si 2.97, Si 3.00", "next_site_eV": 1.63, "neighbours_there_Å": "Si 2.69, Si 2.70, Si 2.70, Si 3.07, Si 3.12", "guest_moves_Å": 4.4, "film's_largest_move_Å": 2.4, "lesser_sites_passed": 4}, {"top_eV": 3.2, "top_is": "the highest point of a pull or a band, as no saddle converged", "neighbours_at_the_top_Å": "Si 2.70, Si 2.82, Si 2.86, Si 2.87, Si 3.02, Si 3.09, Si 3.14", "next_site_eV": 0.84, "neighbours_there_Å": "Si 2.71, Si 2.81, Si 2.93, Si 2.97", "guest_moves_Å": 3.5, "film's_largest_move_Å": 2.4, "lesser_sites_passed": 1}, {"top_eV": 2.74, "top_is": "the highest point of a pull or a band, as no saddle converged", "neighbours_at_the_top_Å": "Si 2.66, Si 2.75, Si 2.87, Si 2.92, Si 2.97, Si 3.07, Si 3.11", "next_site_eV": 1.76, "neighbours_there_Å": "Si 2.62, Si 2.62, Si 2.66, Si 2.73", "guest_moves_Å": 3.4, "film's_largest_move_Å": 1.7, "lesser_sites_passed": 1}, {"top_eV": 3.3, "top_is": "the highest point of a pull or a band, as no saddle converged", "neighbours_at_the_top_Å": "Si 2.88, Si 2.89, Si 2.91, Si 2.94, Si 3.11, Si 3.12", "next_site_eV": 1.03, "neighbours_there_Å": "Si 2.67, Si 2.98, Si 3.06", "guest_moves_Å": 1.6, "film's_largest_move_Å": 3.6, "lesser_sites_passed": 1}, {"top_eV": 2.02, "top_is": "the highest point of a pull or a band, as no saddle converged", "neighbours_at_the_top_Å": "Si 3.00, Si 3.11", "next_site_eV": 1.21, "neighbours_there_Å": "Si 3.02, Si 3.07, Si 3.08, Si 3.14", "guest_moves_Å": 0.7, "film's_largest_move_Å": 1.0, "lesser_sites_passed": 2}, {"top_eV": 3.83, "top_is": "the highest point of a pull or a band, as no saddle converged", "neighbours_at_the_top_Å": "Si 2.64, Si 2.79, Si 3.01, Si 3.02, Si 3.07", "next_site_eV": 2.53, "neighbours_there_Å": "Si 2.79, Si 2.81, Si 2.81, Si 2.88, Si 2.90, Si 3.04, Si 3.06, Si 3.11", "guest_moves_Å": 4.9, "film's_largest_move_Å": 0.2}], "film's_bonds_changed_at_the_end": {"broken": {"Si–H": 1, "Si–Si": 11}, "made": {"Si–H": 1, "Si–Si": 11}}, "lasting_change_in_the_film_eV": -0.31}}}, "doubts": ["Some of these results are doubtful; see the notes after them."], "notes_on_the_results": {"doubts": ["At the lowest site in cell 1, in PBEsol, a hole lies in the film, or in a new bond between its anions.", "The highest top in cell 1 is the highest point of a pull or a band, as no saddle converged, so it's rough.", "In cell 1 the guest leaves the film damaged, so a lower way probably exists, which may be a collective one.", "At the highest top in cell 3, the state in HSE06 has opposite spins on different atoms, but the structure was found without spin.", "At the highest top in cell 3, the program questions the state or energy in HSE06 and DD-PBE0 (gap_may_close).", "The highest top in cell 3 is the highest point of a pull or a band, as no saddle converged, so it's rough."]}, "run_times": ["further relaxations at one charge, in r²SCAN at the searches' cutoff, in our DFT code, 3 runs (121 atoms): 122 to 142 s each on one H100.", "a stretch of the search for hops, in r²SCAN at the searches' cutoff, in our DFT code, 8 runs (121 atoms): 312 to 1,621 s each on one H100.", "searches for saddles and their ends with a learned potential, and not DFT, 6 runs (121 atoms): 161 to 290 s each on one shared H100.", "saddles from proposed paths, in r²SCAN at the searches' cutoff, in our DFT code, 3 runs (121 atoms): 256 to 445 s each on one H100.", "bands that could complete a lower chain, in r²SCAN at the searches' cutoff, in our DFT code, 3 runs (121 atoms): 16 to 62 s each on one H100.", "single points in r²SCAN, with the search for lower states, in our DFT code, 12 runs (120 to 121 atoms): 133 to 1,546 s each on 8 vCPUs (AMD EPYC 9755).", "single points in r²SCAN, then r²SCAN+rVV10, then PBEsol, with the search for lower states, in our DFT code, 8 runs (121 atoms): 220 to 813 s each on 8 vCPUs (AMD EPYC 9755).", "single points in HSE06, then DD-PBE0, with the search for lower states, in our DFT code, 8 runs (121 atoms): 28 to 51 s each on one H100.", "relaxations of the film with the guest taken out, in r²SCAN at the searches' cutoff, in our DFT code, 3 runs (120 atoms): 1,840 to 2,227 s each on 4 vCPUs (AMD EPYC 9755)."]}